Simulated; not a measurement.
{"formula": "Fr2Ga2As2O7", "space_group": "Imm2", "property": "relaxed structure and formation energy", "method": {"name": "r²SCAN", "program": "dft", "known_error": "On oxides and halides in our tests, it missed measured formation enthalpies by 0.07 eV per atom and volumes by 1% on average."}, "notes": ["A learned potential took the relaxation's first steps, and DFT finished it. No distortion of lower symmetry was looked for, except any that an order of spins or orbitals brings, so the crystal may be unstable against one.", "The values with spin–orbit coupling rest on a further run, with no atom moved. All the others leave it out.", "The hull is built from a list of measured and predicted phases of these elements, in the same method. Most of those were relaxed by a learned potential and then loosely by DFT, which in a few left the potential's cell as it was.", "A label such as Fr1 counts that element's sites, in the structure's order.", "Our list of phases has no other structure of this formula, so none was compared.", "Nearly all the compounds of Fr from which the hull is built are copies of like elements' compounds, so a missing competing phase is likelier than usual.", "Francium has no stable isotope, so this crystal is radioactive.", "The gap in r²SCAN is typically 20 to 30% too narrow, by our tests."], "structure": {"cell": {"a": 5.577, "b": 10.376, "c": 9.023}, "sites": [["Fr", "2a", 0, 0, 0], ["Fr", "2b", 0, 0.5, 0.1458], ["Ga", "4d", 0, 0.1616, 0.4073], ["As", "4d", 0, 0.294, 0.7292], ["O", "2a", 0, 0, 0.334], ["O", "4d", 0, 0.1574, 0.6121], ["O", "8e", 0.2382, 0.2426, 0.8453]], "relaxed_in": "r²SCAN", "before_relaxation": {"source": "a guess, made by putting other elements into another crystal's structure, with its cell estimated from like compounds, by learned potentials and a fit to DFT's volumes", "space_group": "Imm2", "cell": {"a": 5.615, "b": 10.177, "c": 9.181}, "sites": [["Fr", "2a", 0, 0, 0], ["Fr", "2b", 0, 0.5, 0.1469], ["Ga", "4d", 0, 0.1647, 0.4026], ["As", "4d", 0, 0.2923, 0.7274], ["O", "2a", 0, 0, 0.325], ["O", "4d", 0, 0.1557, 0.6055], ["O", "8e", 0.2387, 0.2352, 0.8412]]}}, "values": {"formation_energy_eV_per_atom": -1.818, "energy_above_hull_meV_per_atom": 0, "band_gap_eV": 4.04, "gap_is_direct": false, "least_direct_gap_eV": 4.09, "density_g_per_cm3": 5.39, "volume_Å3_per_atom": 20.08, "magnetic_order": "none", "formation_energy_with_spin_orbit_eV_per_atom": -1.818, "band_gap_with_spin_orbit_eV": 4.03, "least_direct_gap_with_spin_orbit_eV": 4.08, "dimensions_of_bonding": 3, "is_polar": true, "nearest_neighbours_Å": {"As–O": 1.77, "Ga–O": 1.8, "Fr–O": 3.01}, "neighbours": {"Fr1": "5 O (1 at 3.01 and 4 at 3.17 Å), 6 As (2 at 3.91 and 4 at 4.08 Å) and 2 Ga at 4.04 Å [2 more O at 3.86 Å]", "Fr2": "14 O (8 at 3.25 to 3.42 and 6 at 3.96 to 4.03 Å) and 4 Ga at 3.90 Å", "Ga": "4 O (1 at 1.80 and 3 at 1.85 Å) [GaO₄ tetrahedron, angles 104 to 113°]", "As": "3 O at 1.77 Å and 3 Fr (1 at 3.91 and 2 at 4.08 Å)", "O1": "2 Ga at 1.80 Å (137° apart) and 3 Fr (1 at 3.01 and 2 at 3.96 Å)", "O2": "1 As at 1.77 Å, 1 Ga at 1.85 Å (As–O–Ga 125°) and 2 Fr at 3.25 Å", "O3": "1 As at 1.77 Å, 1 Ga at 1.85 Å (As–O–Ga 127°) and 3 Fr (1 at 3.17, 1 at 3.42 and 1 at 4.03 Å)"}, "shortest_distances_of_other_pairs_Å": {"Ga–Ga": 3.35}, "lowest_mixture_of_other_formulas": [{"formula": "Ga2O3", "space_group": "C2/m", "share_of_atoms": 0.385, "formation_energy_eV_per_atom": -2.087, "structure_is_from": "the Materials Project"}, {"formula": "Fr3As5O9", "space_group": "P31m", "share_of_atoms": 0.355, "formation_energy_eV_per_atom": -1.514, "structure_is_by_analogy": true}, {"formula": "Fr3AsO4", "space_group": "Pnma", "share_of_atoms": 0.24, "formation_energy_eV_per_atom": -1.785, "structure_is_by_analogy": true}, {"formula": "FrAs15", "space_group": "P-1", "share_of_atoms": 0.021, "formation_energy_eV_per_atom": -0.111, "structure_is_by_analogy": true}], "energy_above_that_mixture_meV_per_atom": -48}, "notes_on_the_results": {"notes": ["Through its 4 O, Ga shares corners with 1 Ga (Ga–O–Ga 137°) and 3 As. Through its 3 O, As shares corners with 3 Ga. That count leaves out Fr.", "The formation energy is relative to bcc Fr (a calculated form, as the solid has never been made), α-Ga, black As (not its usual form) and O₂ molecules.", "The relaxed crystal is itself among the listed phases, one built by analogy with a form of Cs₂Ga₂As₂O₇.", "No moments survive from a start with parallel spins.", "The band gap is indirect, from the zone-boundary point k = (0.5, 0, 0.5) to a point near k = (0, 0, 0.67). The least direct gap lies at a point near k = (0, 0, 0.67). Here k is in the reciprocal axes of the conventional cell."]}, "run_times": {"relaxation_and_ground_state": ["The learned potential PET-MAD, first guess at the structure, which DFT may not use (13 atoms): 11 s on 4 vCPUs (AMD EPYC).", "r²SCAN single point, 3 runs (13 atoms): from 20 s (24 k-points) to 85 s (45 k-points, spin-polarised) on 4 vCPUs (Intel Xeon), summing to 3.0 min.", "r²SCAN relaxation (13 atoms, 45 k-points, 9 steps): 3.4 min on 4 vCPUs (Intel Xeon).", "r²SCAN single point with band energies, 2 runs (13 atoms, 45 k-points): 43 s (bands at 25 k-points) and 85 s (bands at 51 k-points) on 4 vCPUs (Intel Xeon).", "r²SCAN+SOC single point with band energies (13 atoms, 24 k-points, bands at 10 k-points): 44 s on 16 vCPUs (Intel Xeon).", "Together these used 46 vCPU-minutes."]}}